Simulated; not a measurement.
{"formula": "Ag2BiAlS4", "space_group": "Pmn2_1", "property": "second-order optical susceptibility", "method": {"name": "r²SCAN perturbation theory to third order, for the electrons at low frequency with the ions held", "program": "The DFT code, with our own scripts for the figures over directions", "known_error": "In our tests on CdTe, ZnGeP₂, GaAs and ZnO, whose gaps in r²SCAN are under 1.5 eV, the largest entries were 1.2, 1.2, 1.35 and 3.2 times those measured with infrared light (ZnO's by Zu et al., arXiv:2304.14532), and a smaller entry was far rougher."}, "notes": ["The response has local fields but no excitons, and keeps r²SCAN's own gap, which is about 1.5 eV on its k-mesh, though a mesh can miss the band edges.", "d is half of χ⁽²⁾, in Voigt's notation with x, y and z along a, b and c. Symmetry, and Kleinman's at low frequency, gives the entries that aren't listed, and all change sign in the inverted crystal.", "A powder's d is Kurtz and Perry's root mean square over orientations, which ignores phase matching. The largest d is a size, without its sign.", "Miller's ratio is the powder's d over the cube of the mean linear susceptibility.", "Where a cation has a lone pair, as Pb, Bi and Sn can, r²SCAN can greatly overstate the polar distortion, as it did in PbTiO₃ and Sn₂P₂S₆.", "The tests that give the known error had no compound of Bi.", "The values leave out spin–orbit coupling.", "The remaining notes are on the crystal's structure and ground state.", "r²SCAN puts Cu's and Ag's filled d levels too high, so such a compound's gap is typically 0.6 to 1.1 eV too narrow, and can close.", "With spin–orbit coupling a gap in r²SCAN is usually too narrow, so it needn't be nearer the real one than the gap without."], "structure": {"cell": {"a": 8.925, "b": 6.715, "c": 6.375}, "sites": [["Ag", "4b", 0.2522, 0.1902, 0], ["Bi", "2a", 0, 0.2893, 0.4774], ["Al", "2a", 0, 0.6643, 0.9981], ["S", "2a", 0, 0.3439, 0.8862], ["S", "2a", 0, 0.6601, 0.3584], ["S", "4b", 0.2065, 0.8218, 0.8936]], "relaxed_in": "r²SCAN", "starting_structure": "a calculated one from the Alexandria database"}, "values": {"powder_d_pm_per_V": 17.7, "largest_d_with_pump_and_harmonic_polarised_alike_pm_per_V": 26.4, "light_polarised_for_that_d": "along c", "d_pm_per_V": {"d33": 26.4, "d31": -22.7, "d32": -11.2}, "refractive_indices_for_light_polarised": {"along a": 2.815, "along b": 2.44, "along c": 2.619}, "miller_ratio_pm_per_V": 0.086}, "ground_state": {"method": "r²SCAN", "program": "dft", "energy_above_hull_meV_per_atom": 56, "magnetic_order": "none"}, "run_times": {"this_property": ["r²SCAN DFPT Raman tensors and χ⁽²⁾ with their ground state (16 atoms, 48 k-points, 245-point k-mesh for the density and further k-points of its own for the field's response): 18 min on 16 vCPUs (Intel Xeon)."]}}